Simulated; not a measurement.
{"formula": "Li4Ni3SnO8", "space_group": "C2/m", "property": "effective masses", "method": {"name": "r²SCAN+U without spin–orbit coupling or phonons, as the bare bands' conductivity masses, averaged over each edge's carriers at 300 K", "program": "The DFT code and BoltzTraP2 26.3.1"}, "notes": ["A carrier's mass is the harmonic mean over directions.", "The distance to the next band is the least at one k-point, among the states within 0.1 eV of the edge.", "A density-of-states mass is that of one band with both spins which would hold as many carriers.", "The moments are held in their order, which a real crystal may have lost at 300 K. Another order, even of nearly the same energy, can halve or double a heavy mass.", "The calculated cell is nearly 4 copies of a smaller one. That folds the bands, so the next band can be the same one, brought from another wavevector.", "These masses can depend strongly on the U, and with the same U two codes differed by a quarter in one of our tests. Real carriers in such a crystal may hop as small polarons, which are left out.", "The remaining notes are on the crystal's structure and ground state.", "In our tests on oxides of divalent Mn or Ni, the gap in r²SCAN with a U was mostly too narrow, by up to 1.8 eV.", "r²SCAN+U can choose the wrong magnetic order, or give one to a crystal that really has none."], "caution": "Some of these results are doubtful; see the notes after them.", "values": {"electron_mass_mₑ": 3.2, "electron_masses_by_direction_mₑ": {"at 7° from a": 1.9, "at 7° from the normal to the ab plane": 4.1, "along b": 5.9}, "electron_density_of_states_mass_mₑ": 3.1, "effective_density_of_conduction_states_at_300_K_per_cm3": 1.3e+20, "distance_to_the_next_conduction_band_of_its_spin_eV": 0.23, "distance_to_the_conduction_bottom_of_the_other_spin_eV": 1.57, "hole_mass_mₑ": 1.6, "hole_masses_by_direction_mₑ": {"at 13° from the normal to the bc plane": 0.99, "along b": 2.2, "at 13° from c": 2.8}, "hole_density_of_states_mass_mₑ": 1.4, "effective_density_of_valence_states_at_300_K_per_cm3": 4.2e+19, "distance_to_the_next_valence_band_of_its_spin_eV": 0.0, "distance_to_the_valence_top_of_the_other_spin_eV": 0.88}, "structure": {"cell": {"a": 10.187, "b": 5.93, "c": 5.933, "beta": 125.79}, "sites": [["Li", "2a", 0, 0, 0], ["Li", "2b", 0, 0.5, 0], ["Li", "4e", 0.25, 0.25, 0], ["Ni", "2c", 0, 0, 0.5], ["Ni", "4f", 0.25, 0.25, 0.5], ["Sn", "2d", 0, 0.5, 0.5], ["O", "4i", 0.2483, 0, 0.7037], ["O", "4i", 0.2543, 0, 0.2407], ["O", "8j", 0.0171, 0.2513, 0.2744]], "relaxed_in": "r²SCAN+U (U = 2.4 eV on Ni)", "starting_structure": "a calculated one from the Alexandria database"}, "ground_state": {"method": "r²SCAN+U", "program": "dft", "energy_above_hull_meV_per_atom": 23, "magnetic_order": "ferromagnetic"}, "notes_on_the_results": {"notes": ["The gap of these bands, 0.36 eV, is well under HSE06's, 1.73, but HSE06 can overstate the gaps of such compounds, so either may be the nearer.", "The real crystal may be a metal, without these band edges."], "on_the_method": {"known_error": "We have no test on magnets or on bands as narrow as its electrons', whose masses depend strongly on the functional and the U, and whose real carriers often hop as small polarons."}}, "run_times": {"this_property": ["r²SCAN+U single point with band energies, 6 runs (16 atoms, 384 k-points, spin-polarised): from 22 s (bands at 1 k-point) to 47 s (bands at 256 k-points) on 16 vCPUs, summing to 3.5 min.", "BoltzTraP2, band interpolation and Boltzmann transport (16 atoms, 6 bands, 606 irreducible k-points): 8 s on 4 vCPUs (AMD EPYC).", "Together these used 57 vCPU-minutes."]}}